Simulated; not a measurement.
{"formula": "Na2TiSi4O11", "space_group": "I4/m", "property": "band gap under pressure", "method": {"name": "r²SCAN, from cells of slightly less and more volume with the shape and atoms relaxed, at 0 K", "program": "dft", "known_error": "In our tests of r²SCAN on nine mostly stiff crystals without moments, the gap's dE/d ln V was on average 1.0 eV from the measured one and its dE/dP 7 meV per GPa, though a soft crystal's error per GPa can be many times that."}, "notes": ["The remaining notes are on the crystal's structure and ground state.", "In a wide-gap oxide of Ti, V, Nb, Ta, Mo or W, the gap in r²SCAN is typically 0 to 15% below the measured edge of absorption, by our tests."], "structure": {"cell": {"a": 10.745, "c": 7.806}, "sites": [["Na", "8h", 0.1286, 0.1835, 0], ["Ti", "4e", 0, 0, 0.2564], ["Si", "16i", 0.012, 0.6914, 0.3078], ["O", "2a", 0, 0, 0], ["O", "2b", 0, 0, 0.5], ["O", "8h", 0.1968, 0.5444, 0], ["O", "16i", 0.0511, 0.8225, 0.2315], ["O", "16i", 0.0973, 0.3683, 0.1876]], "relaxed_in": "r²SCAN", "starting_structure": "a measured one from the Crystallography Open Database"}, "values": {"gap_slope_with_pressure_meV_per_GPa": 49.1, "gap_slope_with_log_volume_eV": -3.1, "least_direct_gap_slope_with_log_volume_eV": -3.1, "hydrostatic_bulk_modulus_GPa": 63.1}, "ground_state": {"method": "r²SCAN", "program": "dft", "energy_above_hull_meV_per_atom": 11, "band_gap_eV": 3.26, "magnetic_order": "none"}, "notes_on_the_results": {"notes": ["With 2% less and more volume (steps of 0.02 in ln V), and the shape and atoms relaxed, the pressure changes by +1.30 and −1.22 GPa, which is a bulk modulus of 63.1 GPa. Each 1% of volume changes a by 0.40% and c by 0.20%.", "The r²SCAN gap changes by +64 meV when squeezed and by −60 meV when stretched, so dE/d ln V is −3.10 eV and dE/dP is 49.1 meV per GPa.", "The gap stays direct, so the least direct gap has nearly the same slope."]}, "run_times": {"this_property": ["r²SCAN relaxation in a fixed cell, 7 runs (36 atoms, 96 k-points): from 15 s (3 steps) to 36 s (6 steps) on 16 vCPUs (AMD EPYC), summing to 2.7 min.", "r²SCAN single point with band energies, 3 runs (36 atoms, 3×3×3 k-mesh, bands at 33 k-points): 11 to 13 s each on 16 vCPUs (AMD EPYC), summing to 36 s.", "Together these used 53 vCPU-minutes."]}}